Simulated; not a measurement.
{"formula": "Ag3VO4", "space_group": "C2/c", "property": "relaxed structure and ground state", "method": {"name": "PBE", "program": "dft", "in_general": "The crystal is relaxed with density functional theory in a plane-wave PAW code, using PBE, a GGA functional, with spin. DFT starts from a learned potential's guess (PET-MAD or PET-OMat) where that lies near the starting structure, and from the starting structure too where the guess goes far. A few collinear magnetic orders are tried wherever a moment survives, and the relaxation keeps the starting symmetry unless such an order lowers it. All this is at 0 K, for perfectly ordered crystals, without zero-point energy, spin–orbit coupling, a Hubbard U or long-range dispersion forces."}, "structure": {"cell": {"a": 10.49, "b": 5.135, "c": 10.192, "beta": 116.42}, "sites": [["Ag", "4a", 0, 0, 0], ["Ag", "8f", 0.2442, 0.4576, 0.0983], ["V", "4e", 0, 0.5627, 0.25], ["O", "8f", 0.099, 0.3631, 0.3949], ["O", "8f", 0.1126, 0.2421, 0.7033]], "relaxed_in": "PBE", "starting_structure": "a measured one from the Crystallography Open Database", "before_relaxation": {"space_group": "C2/c", "cell": {"a": 10.177, "b": 4.979, "c": 10.215, "beta": 115.69}, "sites": [["Ag", "4a", 0, 0, 0], ["Ag", "8f", 0.2398, 0.4592, 0.0977], ["V", "4e", 0, 0.5362, 0.25], ["O", "8f", 0.0936, 0.3343, 0.3973], ["O", "8f", 0.1185, 0.2639, 0.7107]]}}, "values": {"volume_Å3_per_atom": 15.36, "density_g_per_cm3": 5.92, "formation_energy_eV_per_atom": -1.118, "band_gap_eV": 1.0, "least_direct_gap_eV": 1.3, "magnetic_order": "none"}, "measured": ["Measured at 100 K: a = 10.177 Å, b = 4.979 Å, c = 10.215 Å and β = 115.69° (Cloet et al., Chemistry of Materials, 2012; COD 4001677). The relaxed volume is 5.4% larger. In the measured cell, the relaxed fractional coordinates put every atom within 0.16 Å of its measured place."], "notes_on_the_results": {"notes": ["Relaxed Ag₃VO₄: space group C2/c, 16 atoms in the primitive cell, 15.36 Å³ per atom, 5.92 g/cm³", "Neighbours: Ag1 has 4 O (2 at 2.25 and 2 at 2.59 Å, the nearest two 180° apart) [AgO₄ square, uneven bonds, angles 81 to 99°]. Ag2 has 4 O (2 at 2.16 to 2.17 and 2 at 2.60 to 2.64 Å, the nearest two 177° apart) and 1 Ag at 2.97 Å [AgO₄, with angles of 82 to 177°]. V has 4 O (2 at 1.72 and 2 at 1.77 Å) [VO₄ tetrahedron]. O1 has 1 V at 1.72 Å and 3 Ag (1 at 2.16, 1 at 2.59 and 1 at 2.64 Å). O2 has 1 V at 1.77 Å and 3 Ag (1 at 2.17, 1 at 2.25 and 1 at 2.60 Å). The shortest Ag–V distance is 3.16 Å.", "Formation energy: −1.118 eV per atom, from fcc Ag (space group Fm-3m), bcc V (space group Im-3m) and O₂ molecules.", "Magnetism: no moments. No lower state came from starting with parallel or opposed spins.", "Band gap (PBE): 1.00 eV, indirect, from a point near k = (0, 0.55, 0) to Γ. The least direct gap is 1.30 eV, at a point near k = (0, 0.33, 0). Here k is in the reciprocal axes of the conventional cell."]}, "run_times": {"this_calculation": ["PBE single point, 4 runs (16 atoms): from 7 s (30 k-points, light settings) to 25 s (192 k-points) on 4 vCPUs (Intel Xeon), summing to 63 s.", "PBE relaxation (16 atoms, 50 k-points, 9 steps): 22 s on 4 vCPUs (Intel Xeon).", "PBE single point with band energies (16 atoms, 50 k-points, bands at 98 k-points): 8 s on 16 vCPUs (Intel Xeon).", "PBE single point with band energies, 2 runs (16 atoms, 50 k-points): 25 s (bands at 23 k-points) and 27 s (bands at 25 k-points) on 4 vCPUs (Intel Xeon).", "Together these used 11 vCPU-minutes."]}}